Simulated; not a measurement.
{"formula": "Mg2TiGa", "space_group": "P4/mmm", "property": "magnetic ground state among collinear orders", "method": {"name": "r²SCAN", "program": "dft", "known_error": "On metals with no moment on V to Ni or in an f shell in our tests, it told rightly whether a magnet has a net moment or is an antiferromagnet in 4 of 7, gave moments to 7 of 18 that have no magnetic order, and made weak magnets' moments several times too large. Its competing phases and elements may have used any of our builds. Put on one zero, their energies agreed within 0.13 meV per atom in nine of ten, but about one magnetic run in fifty ended in another state."}, "notes": ["The moments are spins alone, and a site's is that within a sphere whose radius is about 0.4 of its atom's shortest bond.", "r²SCAN can give a metal moments that are too large, or that the real one lacks, and can choose the wrong order."], "caution": "Some of these results are doubtful; see the notes after them.", "values": {"magnetic_order": "antiferromagnetic", "kind_of_order_is_decided_in_this_method": true, "net_moment_μB_per_formula_unit": 0.0, "site_moments_μB": {"Ti": [1.1, -1.1], "Ga": [0.09, -0.09]}, "list_of_orders": [{"order": "the ground state's order (spins opposed in none of the Ti–Ti pairs at 4.07 Å and all at 4.33 Å)", "energy_meV_per_magnetic_atom": -63}, {"order": "spins opposed in half of the Ti–Ti pairs at 4.07 Å and all at 4.33 Å", "energy_meV_per_magnetic_atom": -14.8}, {"order": "spins opposed in half of the Ti–Ti pairs at 4.07 Å and none at 4.33 Å (0.8 μB on Ti)", "energy_meV_per_magnetic_atom": -8.3}, {"order": "parallel spins (0.7 μB on Ti)", "energy_meV_per_magnetic_atom": 0}, {"order": "spins opposed in all of the Ti–Ti pairs at 4.07 Å and none at 4.33 Å (0.5 μB on Ti)", "energy_meV_per_magnetic_atom": 21}]}, "structure": {"cell": {"a": 4.105, "c": 4.27}, "sites": [["Mg", "2e", 0, 0.5, 0.5], ["Ti", "1a", 0, 0, 0], ["Ga", "1c", 0.5, 0.5, 0]], "relaxed_in": "r²SCAN", "starting_structure": "a calculated one from the Alexandria database"}, "ground_state": {"method": "r²SCAN", "program": "dft", "energy_above_hull_meV_per_atom": 85}, "notes_on_the_results": {"notes": ["By their coarse meshes of k-points, the list's energies can be several meV off.", "Spins are parallel out to 4.11 Å, and opposed in all of the Ti–Ti pairs at 4.27 Å and in none at 5.81 Å. The spins form alternating (001) layers, 4.3 Å apart.", "This is the lowest state found from seven collinear starts. The list's distances and energies, per Ti, are from rougher runs with fewer k-points, on the structure relaxed from parallel spins. With the two compared states relaxed and with the full k-points, this state lies 70 meV per Ti below parallel spins. The list leaves out the state without moments, which lies at +24."]}}